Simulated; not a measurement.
{"formula": "TaW2Mo", "space_group": "Immm", "property": "surface energy and work function", "of": {"face": "(0 1 1)", "terminations": ["Ta, with W at 1.02 Å beneath it as cut", "W, with Mo at 0.99 Å beneath it as cut"]}, "method": {"name": "r²SCAN on a slab", "program": "dft", "known_error": "In our r²SCAN tests, work functions were 0.2 eV too low on average and up to 0.7 (37 faces of 16 crystals), and five elements' mean surface energies within 21% of measurement; compounds' are untested."}, "notes": ["The surface stress is rough: in our test on one face of a metal, it went from 0.8 to 1.9 N/m with the mesh and the thickness.", "The cut breaks 24.8 Ta–W (2.80 to 3.17 Å), 12.4 Ta–Mo (2.76 Å), 12.4 W–Mo (3.22 Å) and 12.4 W–W (2.76 Å) bonds per nm², for the two new faces together.", "The slab's two sides differ, so its energy and stress are their means, and any pair of numbers is in the order of the terminations.", "The slab is bare and stoichiometric. A learned potential (PET-OMat) chose its cut and starting positions, from which r²SCAN relaxed it, with its middle held. A reconstruction may have been missed, and no other thickness was tried.", "The values leave out spin–orbit coupling."], "structure": {"cell": {"a": 3.189, "b": 4.493, "c": 9.076}, "sites": [["Ta", "2a", 0, 0, 0], ["W", "4j", 0.5, 0, 0.2541], ["Mo", "2c", 0.5, 0.5, 0]], "relaxed_in": "r²SCAN", "starting_structure": "a calculated one from the Alexandria database", "slab": {"atoms": 16, "thickness_A": 16.1, "surface_cell": {"a": 3.19, "b": 5.31, "gamma": 72.5}}}, "values": {"mean_surface_energy_J_per_m2": 3.78, "work_function_eV": [3.8, 4.01], "mean_tensile_surface_stress_averaged_over_directions_N_per_m": 3.4, "outer_atoms_move_out_from_slab_middle_A": [{"Ta": -0.14}, {"W": -0.21}]}, "ground_state": {"method": "r²SCAN", "program": "dft", "energy_above_hull_meV_per_atom": 6, "magnetic_order": "none"}, "notes_on_the_results": {"notes": ["Another cut of this face gives 3.76 J/m², as the mean of its two sides.", "Another cut of this face gives 3.75 J/m²."]}, "run_times": {"this_property": ["The learned potential PET-OMat, first guess at the structure, which DFT may not use (4 atoms): 11 s on 4 vCPUs (AMD EPYC).", "The learned potential PET-OMat, screening and relaxations of candidate slabs, 4 runs (at most 112 atoms): from 20 s (1 face) to 1.7 min (13 faces) on 16 vCPUs, summing to 2.8 min.", "r²SCAN relaxation in a fixed cell, 6 runs (cell with vacuum): from 36 s (12 atoms, 108 k-points, 5 steps) to 2.2 min (40 atoms, 35 k-points, 6 steps) on 16 vCPUs (Intel Xeon), summing to 7.2 min.", "r²SCAN single point, 4 runs: from 34 s (4 atoms, 3,718 k-points) to 49 s (4 atoms, 3,315 k-points) on 4 vCPUs (AMD EPYC), summing to 2.9 min.", "r²SCAN single point, 7 runs: from 31 s (8 atoms, 1,694 k-points) to 4.1 min (40 atoms, 77 k-points, cell with vacuum) on 16 vCPUs (Intel Xeon), summing to 12 min.", "Together these used 6.1 vCPU-hours.", "These runs were for 6 cuts of its faces together."]}}